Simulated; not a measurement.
{"formula": "Sr8Mn3N9", "space_group": "P2_1/c", "property": "orbital make-up of the electronic states", "method": {"name": "r²SCAN, with Löwdin's projections of the states", "program": "our DFT code", "known_error": "In our tests on 61 crystals, our DFT code and VASP agreed within 0.05 eV on a centre and 1 point on a share nine times in ten, but another choice of orbitals often changes a share by 10 to 60% of itself, and typically moves a centre by 0.1 eV, or by 0.3 for an early metal's d and 0.7 for a metal's p."}, "notes": ["Our DFT code projects the states on free atoms' orbitals, made orthogonal by Löwdin's method, and our own script averages over energy, so counts and shares are approximate.", "A shell's centre is the mean energy of the middle 80% of its filled states, over all its element's atoms, and its marks are the means around their 10% and 90% points. Its count includes its share of the bonds, so a formally empty shell has one too.", "What a shell has below the lowest energy that is counted, as in the 2s bands of N, O and F, is left out, so its count can be short.", "Energies are from the valence-band top, and states are counted down to −12 eV. A shell may have gaps between its marks, so its centre is a mean and needn't be a level. Weight in a distant band can pull a mark far out, and the centre too.", "The shares of the highest filled and the lowest empty state are means over any states that are degenerate with them. Those within 0.3 eV can differ, since a flatter band nearby can outweigh that state.", "The rest of the states lies in shells that aren't named, such as most elements' outer s, or in no orbital, as between the atoms. Most metals' empty p shells aren't projected on, so their neighbours' counts and shares take in part of that weight.", "The empty d shell of Sr is projected on for the shares, and not for the counts.", "The d shell of Sr is wide enough to take in part of the neighbours' states, so its weight in the filled states can be too high.", "The remaining notes are on the crystal's structure and ground state.", "r²SCAN can choose the wrong magnetic order, or give one to a crystal that really has none."], "caution": "The crystal's structure or ground state is in some doubt; see the notes after the results.", "structure": {"cell": {"a": 7.545, "b": 10.633, "c": 18.863, "beta": 106.42}, "sites": [["Sr", "4e", 0.0116, 0.1202, 0.1463], ["Sr", "4e", 0.0725, 0.6216, 0.1431], ["Sr", "4e", 0.1921, 0.1288, 0.5507], ["Sr", "4e", 0.2171, 0.878, 0.0669], ["Sr", "4e", 0.2529, 0.6318, 0.7706], ["Sr", "4e", 0.274, 0.1262, 0.7805], ["Sr", "4e", 0.4778, 0.627, 0.4172], ["Sr", "4e", 0.4795, 0.1252, 0.4237], ["Mn", "4e", 0.2028, 0.1286, 0.9374], ["Mn", "4e", 0.2027, 0.6209, 0.9308], ["Mn", "4e", 0.4573, 0.6268, 0.2529], ["N", "4e", 0.0036, 0.6268, 0.8522], ["N", "4e", 0.0253, 0.1391, 0.8535], ["N", "4e", 0.1501, 0.1264, 0.0183], ["N", "4e", 0.1715, 0.6193, 0.0192], ["N", "4e", 0.256, 0.616, 0.2829], ["N", "4e", 0.3499, 0.0553, 0.197], ["N", "4e", 0.4254, 0.7297, 0.1831], ["N", "4e", 0.421, 0.1193, 0.9326], ["N", "4e", 0.4285, 0.6241, 0.9227]], "relaxed_in": "r²SCAN", "starting_structure": "a measured one from the Crystallography Open Database"}, "values": {"filled_shells": {"Mn 3d": {"electrons_per_atom": 5.3, "centre_eV": -3.23, "lower_mark_eV": -5.0, "upper_mark_eV": -0.7}, "N 2p": {"electrons_per_atom": 4.4, "centre_eV": -3.3, "lower_mark_eV": -4.7, "upper_mark_eV": -1.8}}, "shares_within_0.3_eV_of_the_valence_band_top_percent": {"Mn 3d": 46, "N 2p": 39, "Sr 4d": 12, "the rest": 3}, "shares_within_0.3_eV_of_the_conduction_band_bottom_percent": {"Mn 3d": 49, "N 2p": 35, "Sr 4d": 13, "the rest": 4}, "shares_of_the_highest_filled_state_percent": {"N 2p": 47, "Mn 3d": 42, "Sr 4d": 9, "the rest": 3}, "shares_of_the_lowest_empty_state_percent": {"Mn 3d": 52, "N 2p": 33, "Sr 4d": 12, "the rest": 3}}, "ground_state": {"method": "r²SCAN", "program": "our DFT code", "energy_above_hull_meV_per_atom": 4, "magnetic_order": "antiferromagnetic"}, "notes_on_the_results": {"notes": ["The remaining notes are on the crystal's structure and ground state.", "Calculated moments can open a gap as narrow as this crystal's in one that is really a metal, as r²SCAN's do in TaSe₂, though a real gap may also be wider."]}, "run_times": {"this_property": ["Our DFT code, r²SCAN single point with density of states, 2 runs (160 atoms, 3×3×3 k-mesh, 72-point k-mesh for the density of states, spin-polarised): 65 to 67 min each on 32 vCPUs (AMD EPYC).", "Of these, the runs added for the analysis of the shells (methods run: r²SCAN) used 35 vCPU-hours.", "Of these, the runs added for the analysis of the band edges (methods run: r²SCAN) used 36 vCPU-hours.", "A calculation may also rest on runs that weren't added for it."]}}